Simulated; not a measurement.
{"material": "amorphous Bi₅₈Al₃₄Nb₈ oxide", "family": "optical oxide films and glasses", "design": {"base": "Bi", "second": "Nb", "second_percent": 8, "third": "Al", "third_percent": 34, "fourth": null, "fourth_percent": 0}, "nominal_atomic_percent": {"Al": 13.18, "Bi": 22.48, "Nb": 3.1, "O": 61.24}, "method": "One cell of this glass, which learned potentials quenched from the melt and DFT then relaxed. One cell's values scatter about the glass's. Springs kept the hot anions from pairing. So fast a quench leaves more disorder than a real glass has, and the composition may really crystallise or unmix. VASP then calculated the cells in r²SCAN+rVV10 at one k-point, without spin. A cell counts as relaxed if no force is over 0.15 eV/Å. A learned potential proposes how the ions follow a strain or a field, and directions in which it slides are pinned. That can leave one cell's modulus a fifth too high. The moduli are Voigt's averages, an upper bound. Neighbours are counted within 1.32 times the cation's usual distance to its three nearest anions, and their means are over the cations. The mean bond length averages each kind of bond's median. The formation energy is from the elements' crystals and molecules, whose runs had their own cutoff and k-meshes, with no correction. The electrons' responses are plain r²SCAN's. The spectrum is of independent electrons on a finer mesh, with the empty bands raised by HSE06's shift. Tauc's line is fitted where α is 30,000 to 200,000 per cm, and no gap is given where it ends well below the cells' lowest transitions. The index is at 633 nm, from ε∞ in a finite field, with that spectrum's dispersion.", "check_against_measurements": {"summary": "Against measurements on dense films and bulk glasses of oxides and oxynitrides, this method's mean error, and its root-mean-square error in a change, were: density 1% low and 5% (45 cases); Young's modulus 18% low and 21% (29 cases); index 1% high and 3% (34 cases); dielectric constant κ 3% low and 37% (76 cases); Tauc gap 13% low and 23% (31 cases, and 1 with no value). Over amorphous materials of all sorts, they were 1% high and 2% for 50 bond lengths, and 1% high and 13% for 53 coordination numbers. No formation energy or thermal conductivity was compared.", "properties": {"density": {"bar": "met", "least_change_taken_as_resolved": "12%"}, "Young's modulus": {"bar": "missed, with an error in a change of 21% (23% among films), against a bar of 11% and 64% for predicting no change", "least_change_taken_as_resolved": "26%"}, "refractive index": {"bar": "missed, with an error in a change of 4.1% among films, against a bar of 3.5% and 19% for predicting no change", "least_change_taken_as_resolved": "7%"}, "dielectric constant κ": {"bar": "missed, with an error in a change of 37% (45% among films), against a bar of 15% and 90% for predicting no change", "least_change_taken_as_resolved": "57%"}, "Tauc gap": {"bar": "missed, with an error in a change of 23%, against a bar of 9% and 39% for predicting no change", "least_change_taken_as_resolved": "26%"}, "mean bond length": {"bar": "missed, with an error in a change of 2.7% among films, against a bar of 2% and 22% for predicting no change", "least_change_taken_as_resolved": "4%"}, "mean coordination number": {"bar": "missed, with an error in a change of 13% (15% among films), against a bar of 10% and 69% for predicting no change", "least_change_taken_as_resolved": "17%"}}}, "atoms_in_the_cell": {"Al": 13, "Bi": 22, "Nb": 3, "O": 60}, "density_g_per_cm3": 6.652, "youngs_modulus_gpa": 60.015, "mean_coordination": 4.816, "mean_bond_length_angstrom": 2.111, "formation_energy_ev_per_atom": -2.088, "bulk_modulus_gpa": 43.58, "shear_modulus_gpa": 23.619, "failures": [], "structure_from_the_learned_potential": {"cubic_cell_side_angstrom": 11.594, "positions_angstrom": {"Al": [[5.98, 7.209, 5.337], [9.971, 0.669, 0.15], [0.125, 5.309, 11.351], [10.466, 6.472, 4.937], [3.995, 9.877, 4.588], [4.073, 4.995, 7.202], [1.445, 7.985, 1.128], [8.672, 5.01, 11.551], [7.819, 5.792, 3.046], [1.477, 8.299, 4.087], [4.975, 2.26, 0.205], [3.284, 5.617, 4.725], [1.268, 10.826, 11.298]], "Bi": [[6.624, 10.965, 6.042], [8.173, 1.133, 2.739], [3.507, 5.301, 10.151], [4.592, 11.283, 9.596], [4.257, 1.847, 5.94], [6.435, 10.683, 0.853], [9.712, 9.444, 5.205], [10.865, 3.81, 3.385], [1.718, 1.528, 8.669], [5.069, 8.195, 8.078], [10.63, 1.478, 6.094], [0.771, 4.939, 7.186], [6.435, 6.768, 11.165], [3.319, 0.464, 2.454], [9.851, 10.779, 9.071], [4.776, 7.596, 2.475], [8.59, 7.025, 8.081], [9.666, 3.299, 9.271], [7.747, 3.541, 6.151], [11.536, 0.121, 3.018], [1.294, 10.19, 6.943], [6.123, 2.725, 8.979]], "Nb": [[0.658, 7.744, 9.913], [2.766, 4.859, 1.692], [5.443, 3.68, 2.756]], "O": [[9.525, 7.268, 6.186], [6.329, 8.324, 9.695], [7.757, 5.574, 1.326], [3.638, 4.383, 3.552], [10.466, 1.424, 1.669], [10.303, 4.476, 0.213], [6.225, 8.337, 1.027], [0.26, 1.92, 4.176], [1.081, 8.878, 2.514], [2.591, 4.826, 6.102], [8.436, 0.035, 0.833], [11.375, 4.972, 5.177], [5.153, 2.225, 3.855], [9.49, 11.508, 3.89], [2.341, 9.54, 5.069], [1.226, 4.777, 2.627], [4.747, 3.494, 10.449], [4.522, 0.572, 0.79], [5.829, 10.48, 7.922], [11.491, 0.111, 8.192], [11.559, 7.842, 4.827], [1.522, 9.054, 11.281], [4.88, 5.471, 1.758], [11.14, 8.854, 8.948], [2.125, 0.52, 6.858], [9.05, 10.32, 7.019], [2.816, 6.838, 1.21], [9.447, 5.89, 3.642], [6.26, 2.757, 1.327], [5.912, 1.162, 10.518], [6.967, 4.324, 3.645], [11.462, 10.639, 5.474], [8.625, 4.969, 7.692], [6.742, 6.988, 3.782], [7.961, 3.782, 10.436], [0.025, 5.918, 9.65], [5.123, 3.617, 7.081], [0.283, 2.904, 7.252], [1.7, 0.043, 1.19], [1.714, 4.554, 11.588], [2.684, 7.037, 4.01], [4.816, 6.002, 8.5], [6.393, 1.464, 6.354], [9.624, 1.357, 10.174], [11.116, 11.04, 11.19], [5.171, 8.733, 5.129], [9.354, 2.866, 4.886], [6.691, 11.178, 2.834], [4.192, 1.383, 8.427], [8.801, 2.263, 7.585], [2.716, 4.398, 8.479], [2.244, 11.383, 9.917], [3.983, 10.053, 2.82], [3.705, 3.141, 1.301], [8.434, 6.508, 10.574], [4.739, 6.0, 5.704], [6.757, 7.487, 6.906], [2.202, 7.509, 9.032], [4.581, 11.319, 5.376], [0.262, 7.003, 0.259]]}}, "structure_relaxed_by_dft": {"cubic_cell_side_angstrom": 11.559, "positions_angstrom": {"Al": [[6.021, 7.189, 5.371], [9.869, 0.631, 0.144], [0.119, 5.323, 11.32], [10.423, 6.407, 4.879], [3.986, 9.87, 4.618], [4.082, 4.983, 7.192], [1.45, 7.984, 1.139], [8.583, 5.011, 11.437], [7.801, 5.762, 3.0], [1.503, 8.23, 4.117], [4.973, 2.268, 0.191], [3.322, 5.576, 4.709], [1.255, 10.836, 11.263]], "Bi": [[6.653, 10.924, 6.015], [8.116, 1.124, 2.762], [3.455, 5.247, 10.142], [4.59, 11.236, 9.565], [4.249, 1.852, 5.961], [6.377, 10.61, 0.885], [9.715, 9.424, 5.119], [10.833, 3.741, 3.33], [1.758, 1.606, 8.64], [4.935, 8.185, 8.065], [10.645, 1.41, 6.047], [0.752, 4.943, 7.156], [6.297, 6.777, 11.19], [3.297, 0.554, 2.483], [9.806, 10.755, 9.033], [4.83, 7.65, 2.582], [8.617, 6.976, 8.025], [9.68, 3.247, 9.2], [7.742, 3.478, 6.072], [11.49, 0.078, 2.941], [1.308, 10.186, 6.982], [6.176, 2.703, 8.943]], "Nb": [[0.718, 7.756, 9.882], [2.752, 4.915, 1.747], [5.423, 3.653, 2.743]], "O": [[9.361, 7.196, 6.036], [5.919, 8.444, 9.863], [7.692, 5.556, 1.276], [3.578, 4.282, 3.571], [10.363, 1.427, 1.646], [10.226, 4.506, 0.136], [6.36, 8.313, 1.131], [0.329, 1.871, 4.083], [1.07, 8.832, 2.557], [2.598, 4.86, 6.101], [8.384, 11.51, 0.86], [11.283, 4.882, 5.17], [5.157, 2.181, 3.833], [9.441, 11.472, 3.944], [2.374, 9.427, 5.131], [1.183, 4.861, 2.639], [4.782, 3.497, 10.397], [4.464, 0.613, 0.789], [5.867, 10.442, 7.913], [11.444, 0.15, 8.153], [0.023, 7.726, 4.888], [1.545, 9.068, 11.269], [4.863, 5.511, 1.911], [11.172, 8.839, 8.873], [2.092, 0.591, 6.8], [9.034, 10.35, 6.921], [2.826, 6.844, 1.178], [9.456, 5.845, 3.533], [6.265, 2.743, 1.318], [5.904, 1.154, 10.488], [6.964, 4.301, 3.63], [11.485, 10.589, 5.432], [8.693, 4.907, 7.682], [6.76, 6.958, 3.8], [7.922, 3.747, 10.337], [0.08, 5.93, 9.612], [5.171, 3.636, 7.057], [0.297, 2.896, 7.241], [1.643, 0.108, 1.207], [1.691, 4.535, 0.038], [2.738, 6.982, 3.944], [4.769, 6.007, 8.492], [6.43, 1.485, 6.306], [9.49, 1.284, 10.117], [11.059, 11.004, 11.152], [5.193, 8.697, 5.053], [9.302, 2.744, 4.758], [6.653, 11.088, 2.888], [4.181, 1.397, 8.366], [8.846, 2.203, 7.49], [2.699, 4.317, 8.446], [2.219, 11.374, 9.873], [3.934, 10.082, 2.854], [3.738, 3.207, 1.282], [8.259, 6.501, 10.454], [4.765, 5.98, 5.689], [6.721, 7.472, 6.979], [2.277, 7.517, 9.007], [4.556, 11.283, 5.449], [0.268, 7.016, 0.254]]}}, "run_times": ["melt and quench on the learned potential PET-MAD-S 1.6 (with VASP's single points, to correct its pressure), 6 runs (98 atoms): 6,101 to 6,553 s each on 4 vCPUs (AMD EPYC).", "r²SCAN+rVV10 relaxation in VASP, 6 runs (98 atoms): 344 to 1,333 s each on 16 vCPUs (AMD EPYC, Intel Xeon).", "r²SCAN response to a field in VASP, 4 runs (98 atoms): 1,133 to 5,051 s each on 16 vCPUs (AMD EPYC).", "r²SCAN response to a field in VASP (again, by damped steps, as the Born charges had missed their sum rule), 3 runs (98 atoms): 1,976 to 2,586 s each on 16 vCPUs (AMD EPYC).", "r²SCAN+rVV10 force constants in VASP, 2 runs (98 atoms): 349 to 490 s each on 16 vCPUs (AMD EPYC, Intel Xeon).", "r²SCAN+rVV10 elastic constants in VASP, 6 runs (98 atoms): 579 to 1,437 s each on 16 vCPUs (AMD EPYC, Intel Xeon).", "HSE06 levels in VASP, 4 runs (98 atoms): 150 to 254 s each on 16 vCPUs (AMD EPYC).", "r²SCAN optical spectrum in VASP, 4 runs (98 atoms): 551 to 738 s each on 16 vCPUs (AMD EPYC, Intel Xeon).", "r²SCAN response to a field in VASP (again, by damped steps, as the Born charges had missed their sum rule), with no result: 3,297 s on 16 vCPUs (AMD EPYC)."]}